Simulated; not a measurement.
{"formula": "Sc2CoIr", "space_group": "P4/mmm", "property": "relaxed structure and formation energy", "method": {"name": "r²SCAN", "program": "dft", "known_error": "On magnetic metals in our tests, it missed measured formation enthalpies by 0.08 eV per atom and volumes by 2% on average. Its competing phases and elements may have used any of our builds. Put on one zero, their energies agreed within 0.13 meV per atom in nine of ten, but about one magnetic run in fifty ended in another state."}, "notes": ["A learned potential took the relaxation's first steps, and DFT finished it. No distortion of lower symmetry was looked for, except any that an order of spins or orbitals brings, so the crystal may be unstable against one.", "The values with spin–orbit coupling rest on a further run, with no atom moved and the spins started along c. All the others leave it out.", "The hull is built from a list of measured and predicted phases of these elements, in the same method. Most of those were relaxed by a learned potential and then loosely by DFT, which in a few left the potential's cell as it was.", "In our tests the cohesive energies of 22 transition metals missed by 0.4 eV per atom on average, and a compound carries its elements' errors in proportion.", "The states at the Fermi level are averaged over about 0.1 eV.", "The formation energy is relative to hcp Sc (ferromagnetic in r²SCAN, unlike the real metal; the moments lower that metal by about 40 meV per Sc atom), ferromagnetic fcc Co (lower in r²SCAN than its usual form) and fcc Ir.", "r²SCAN puts the magnetic metals Cr, Fe and Co too low in energy beside many of their compounds, so one that has been made can seem unstable, most of all where that element is among its competing phases. In our tests, the formation energies of CoSb, Co₂P, Zr₂Co, HfCo₂, FeGe, FeSi and Cr₃Si lay about 0.1 to 0.2 eV per atom above measured ones, but those of Pt's alloys with Cr or Fe (CrPt₃, FePt, FePt₃ and Fe₃Pt) lay about as far below.", "r²SCAN can give a metal moments that are too large, or that the real one lacks, and can choose the wrong order."], "structure": {"cell": {"a": 4.515, "c": 3.17}, "sites": [["Sc", "2e", 0, 0.5, 0.5], ["Co", "1a", 0, 0, 0], ["Ir", "1c", 0.5, 0.5, 0]], "relaxed_in": "r²SCAN", "before_relaxation": {"source": "a calculated one from the Open Quantum Materials Database", "space_group": "P4/mmm", "cell": {"a": 4.507, "c": 3.181}, "sites": [["Sc", "2e", 0, 0.5, 0.5], ["Co", "1a", 0, 0, 0], ["Ir", "1c", 0.5, 0.5, 0]]}}, "values": {"formation_energy_eV_per_atom": -0.746, "energy_above_hull_meV_per_atom": 17, "cohesive_energy_eV_per_atom": 5.72, "band_gap_eV": 0.0, "states_at_fermi_level_per_eV_per_atom": 0.25, "unenhanced_sommerfeld_coefficient_mJ_per_K2_per_mol_of_atoms": 0.58, "density_g_per_cm3": 8.77, "volume_Å3_per_atom": 16.15, "magnetic_order": "antiferromagnetic", "kind_of_order_is_decided_in_this_method": true, "net_moment_μB_per_formula_unit": 0.0, "formation_energy_with_spin_orbit_eV_per_atom": -0.738, "band_gap_with_spin_orbit_eV": 0.0, "states_at_fermi_level_with_spin_orbit_per_eV_per_atom": 0.24, "dimensions_of_bonding": 3, "is_polar": false, "nearest_neighbours_Å": {"Sc–Co": 2.76, "Sc–Ir": 2.76}, "neighbours": {"Sc": "4 Co at 2.76 Å, 4 Ir at 2.76 Å and 6 Sc (2 at 3.17 and 4 at 3.19 Å)", "Co": "8 Sc at 2.76 Å, 2 Co at 3.17 Å and 4 Ir at 3.19 Å", "Ir": "8 Sc at 2.76 Å, 2 Ir at 3.17 Å and 4 Co at 3.19 Å"}, "lowest_mixture_of_other_formulas": [{"formula": "Sc3Co2Ir", "space_group": "P-3m1", "share_of_atoms": 0.5, "formation_energy_eV_per_atom": -0.603, "structure_is_from": "Alexandria"}, {"formula": "Sc3CoIr2", "space_group": "P-3m1", "share_of_atoms": 0.5, "formation_energy_eV_per_atom": -0.884, "structure_is_by_analogy": true}], "energy_above_that_mixture_meV_per_atom": -3}, "notes_on_the_results": {"notes": ["The crystal lies 17 meV per atom above another structure of this formula, one from the Materials Project in space group Fm-3m. That structure has a formation energy of −0.763 eV per atom and 16.2 Å³ per atom, and is listed with 4 atoms in its primitive cell. On its own mesh of k-points, that structure's gap is zero in r²SCAN.", "Its electrons could fill whole bands, but these overlap the next by at least 1.19 eV."]}, "run_times": {"relaxation_and_ground_state": ["The learned potential PET-OMat, first guess at the structure, which DFT may not use (4 atoms): 8 s on 4 vCPUs (AMD EPYC).", "r²SCAN single point, 12 runs: from 8 s (4 atoms, 504 k-points, light settings) to 61 s (16 atoms, 128 k-points, spin-polarised, light settings) on 4 vCPUs (Intel Xeon), summing to 5.8 min.", "r²SCAN single point, 2 runs (spin-polarised): 21 s (8 atoms, 640 k-points) and 24 s (16 atoms, 128 k-points, light settings) on 16 vCPUs (Intel Xeon).", "r²SCAN relaxation (4 atoms, 588 k-points, spin-polarised, 5 steps): 27 s on 4 vCPUs (Intel Xeon).", "r²SCAN relaxation, 4 runs (spin-polarised, 4 steps): from 18 s (8 atoms, 288 k-points) to 29 s (8 atoms, 640 k-points) on 16 vCPUs (Intel Xeon), summing to 97 s.", "r²SCAN single point with band energies (8 atoms, 640 k-points, bands at 182 k-points, spin-polarised): 22 s on 16 vCPUs (Intel Xeon).", "r²SCAN single point with density of states (8 atoms, 225 k-points, 1,800-point k-mesh for the density of states, spin-polarised): 13 s on 16 vCPUs (Intel Xeon).", "r²SCAN+SOC single point with density of states (8 atoms, 225 k-points, 1,800-point k-mesh for the density of states): 39 s on 16 vCPUs (Intel Xeon).", "Together these used 83 vCPU-minutes."]}}